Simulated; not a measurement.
{"formula": "V2Os3Si2", "space_group": "R3m", "property": "orbital make-up of the electronic states", "method": {"name": "r²SCAN, with Löwdin's projections of the states", "program": "our DFT code", "known_error": "In our tests on 61 crystals, our DFT code and VASP agreed within 0.05 eV on a centre and 1 point on a share nine times in ten, but another choice of orbitals often changes a share by 10 to 60% of itself, and typically moves a centre by 0.1 eV, or by 0.3 for an early metal's d and 0.7 for a metal's p."}, "notes": ["Our DFT code projects the states on free atoms' orbitals, made orthogonal by Löwdin's method, and our own script averages over energy, so counts and shares are approximate.", "A shell's centre is the mean energy of the middle 80% of its filled states, over all its element's atoms, and its marks are the means around their 10% and 90% points. Its count includes its share of the bonds, so a formally empty shell has one too.", "Energies are from the Fermi level, and states are counted down to −12 eV, or −17 for V 3d and Si 3p. A shell may have gaps between its marks, so its centre is a mean and needn't be a level. Weight in a distant band can pull a mark far out, and the centre too.", "Densities of states are of both spins, and are converged to about 5%, except beside narrow peaks and in dips. Those at the Fermi level are averaged over about 0.1 eV, so beside a steep edge they take in its tail.", "The rest of the states lies in shells that aren't named, such as most elements' outer s, or in no orbital, as between the atoms. Most metals' empty p shells aren't projected on, so their neighbours' counts and shares take in part of that weight.", "These states are calculated without spin–orbit coupling, which would split Os 5d."], "caution": "The crystal's structure or ground state is in some doubt; see the notes after the results.", "structure": {"cell": {"a": 4.128, "c": 20.169}, "sites": [["V", "3a", 0, 0, 0], ["V", "3a", 0, 0, 0.4879], ["Os", "3a", 0, 0, 0.1195], ["Os", "3a", 0, 0, 0.6181], ["Os", "3a", 0, 0, 0.8693], ["Si", "3a", 0, 0, 0.2524], ["Si", "3a", 0, 0, 0.7391]], "relaxed_in": "r²SCAN", "starting_structure": "a calculated one from the Open Quantum Materials Database"}, "values": {"filled_shells": {"V 3d": {"electrons_per_atom": 3.8, "centre_eV": -2.44, "lower_mark_eV": -5.3, "upper_mark_eV": -0.7}, "Os 5d": {"electrons_per_atom": 7.1, "centre_eV": -3.17, "lower_mark_eV": -5.9, "upper_mark_eV": -0.9}, "Si 3p": {"electrons_per_atom": 2.9, "centre_eV": -4.29, "lower_mark_eV": -6.8, "upper_mark_eV": -1.1}}, "states_at_the_fermi_level_per_eV_per_atom": 0.046, "mean_states_per_eV_per_atom_in_ranges_from_the_fermi_level": {"−1.5 to 0 eV": 0.77, "−0.3 to 0 eV": 0.16, "0 to 0.3 eV": 0.046, "0 to 1.5 eV": 0.56}, "shares_at_the_fermi_level_percent": {"V 3d": 57, "Os 5d": 31, "Si 3p": 5, "the rest": 7}, "states_at_the_fermi_level_per_eV_per_atom_of_its_element": {"V 3d": 0.093, "Os 5d": 0.034, "Si 3p": 0.007}}, "ground_state": {"method": "r²SCAN", "program": "our DFT code", "energy_above_hull_meV_per_atom": 10, "magnetic_order": "none"}, "notes_on_the_results": {"notes": ["Within 1.5 eV of the Fermi level the density of states, per eV and atom and averaged over about 0.1 eV, is highest (1.33) at −0.55 eV. It stays above half of that from −0.72 to −0.33 eV. Within 1.5 eV of the Fermi level it is lowest (0.036) at +0.05 eV.", "The remaining notes are on the crystal's structure and ground state.", "The ground state's bands, in r²SCAN, touch or overlap only slightly, and that functional can close a real gap."]}, "run_times": {"this_property": ["Our DFT code, r²SCAN single point with density of states (7 atoms, 10×10×10 k-mesh, 19×19×19 k-mesh for the density of states): 43 s on 16 vCPUs (Intel Xeon)."]}}